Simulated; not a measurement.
{"formula": "Rb2HgPaCl6", "space_group": "R3", "property": "Bader charges", "method": {"name": "r²SCAN+rVV10, with Bader's analysis of the density", "program": "our DFT code", "known_error": "In our tests on over 100 crystals, our DFT code's and VASP's mean charges of an element differed by 0.01 e in the median, and by about 0.3 e at most, in perchlorates, where our DFT code's match a calculation with all the electrons."}, "notes": ["A Bader charge is not an oxidation state: in a salt it's usually smaller, and in an alloy it also counts how the atoms share the space.", "Our own script averages the atoms' charges, and gives any maximum of the density on a bond between two like atoms of a non-metal or metalloid to those atoms.", "The values leave out spin–orbit coupling.", "The remaining notes are on the crystal's structure and ground state.", "Few compounds of Pa have been made, so a missing competing phase is likelier than usual.", "A partly filled 5f shell has several states in r²SCAN, and a calculation can end in one that is up to 0.1 eV per atom above the lowest, with another gap and another ranking of the magnetic orders.", "r²SCAN puts the filled 5f levels of protactinium too high and the empty ones too low, so the real gap may be much wider than r²SCAN's, as it was by 1.5 to 2 eV in our tests of three dioxides.", "With spin–orbit coupling a gap in r²SCAN+rVV10 is usually too narrow, so it needn't be nearer the real one than the gap without.", "r²SCAN+rVV10 can choose the wrong magnetic order, or give one to a crystal that really has none."], "caution": "The crystal's structure or ground state is in some doubt; see the notes after the results.", "structure": {"cell": {"a": 8.037, "c": 21.002}, "sites": [["Rb", "3a", 0, 0, 0], ["Rb", "3a", 0, 0, 0.4706], ["Hg", "3a", 0, 0, 0.1805], ["Pa", "3a", 0, 0, 0.6706], ["Cl", "9b", 0.02, 0.7469, 0.5948], ["Cl", "9b", 0.0581, 0.3934, 0.4076]], "relaxed_in": "r²SCAN+rVV10", "starting_structure": "a calculated one from the Alexandria database"}, "values": {"mean_charges_e": {"Rb": 0.88, "Hg": 0.02, "Pa": 2.49, "Cl": -0.71}, "mean_basin_volumes_Å3": {"Rb": 28.9, "Hg": 46.2, "Pa": 19.6, "Cl": 35.9}}, "ground_state": {"method": "r²SCAN+rVV10", "program": "our DFT code", "energy_above_hull_meV_per_atom": 100, "magnetic_order": "ferromagnetic", "kind_of_order_is_decided_in_this_method": false}, "notes_on_the_results": {"notes": ["The basins leave out 13% of the cell, where the density is under 0.001 electrons per bohr³.", "The remaining notes are on the crystal's structure and ground state.", "The ground state's moments on protactinium are the spins alone, without the orbital moments that spin–orbit coupling brings. The real moments on protactinium, and their order, may be quite different, or they may vanish.", "The magnetic order is undecided, since the lowest states are too close to rank with confidence. The spins lie 8.0 Å or more apart and hardly couple, so they would be paramagnetic at all but the lowest temperatures."]}, "run_times": {"this_property": ["Our DFT code, r²SCAN+rVV10 single point with Bader charges (10 atoms, 100 k-points, spin-polarised): 41 s on 16 vCPUs (Intel Xeon)."]}}